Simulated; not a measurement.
{"formula": "B13C2", "space_group": "R-3m", "property": "orbital make-up of the electronic states", "method": {"name": "r²SCAN, with Löwdin's projections of the states", "program": "our DFT code", "known_error": "In our tests on 61 crystals, our DFT code and VASP agreed within 0.05 eV on a centre and 1 point on a share nine times in ten, but another choice of orbitals often changes a share by 10 to 60% of itself, and typically moves a centre by 0.1 eV, or by 0.3 for an early metal's d and 0.7 for a metal's p."}, "notes": ["Our DFT code projects the states on free atoms' orbitals, made orthogonal by Löwdin's method, and our own script averages over energy, so counts and shares are approximate.", "A shell's centre is the mean energy of the middle 80% of its filled states, over all its element's atoms, and its marks are the means around their 10% and 90% points. Its count includes its share of the bonds, so a formally empty shell has one too.", "Energies are from the Fermi level, and states are counted down to −17 eV. A shell may have gaps between its marks, so its centre is a mean and needn't be a level. Weight in a distant band can pull a mark far out, and the centre too.", "Densities of states are of both spins, and are converged to about 5%, except beside narrow peaks and in dips. Those at the Fermi level are averaged over about 0.1 eV, so beside a steep edge they take in its tail.", "The rest of the states lies in shells that aren't named, such as most elements' outer s, or in no orbital, as between the atoms."], "values": {"filled_shells": {"B 2p": {"electrons_per_atom": 2.3, "centre_eV": null, "lower_mark_eV": null, "upper_mark_eV": -0.8}, "C 2p": {"electrons_per_atom": 3.4, "centre_eV": -4.12, "lower_mark_eV": -8.2, "upper_mark_eV": -1.2}}, "states_at_the_fermi_level_per_eV_per_atom": 0.22, "mean_states_per_eV_per_atom_in_ranges_from_the_fermi_level": {"−1.5 to 0 eV": 0.31, "−0.3 to 0 eV": 0.25, "0 to 0.3 eV": 0.19, "0 to 1.5 eV": 0.044}, "shares_at_the_fermi_level_percent": {"B 2p": 86, "C 2p": 8, "the rest": 6}, "states_at_the_fermi_level_per_eV_per_atom_of_its_element": {"B 2p": 0.22, "C 2p": 0.13}}, "structure": {"cell": {"a": 5.646, "c": 12.092}, "sites": [["B", "3a", 0, 0, 0], ["B", "18h", 0.1054, 0.8946, 0.3869], ["B", "18h", 0.1616, 0.8384, 0.1418], ["C", "6c", 0, 0, 0.1189]], "relaxed_in": "r²SCAN", "starting_structure": "a calculated one from the Materials Project"}, "ground_state": {"method": "r²SCAN", "program": "our DFT code", "energy_above_hull_meV_per_atom": 0, "magnetic_order": "none"}, "notes_on_the_results": {"notes": ["Part of B 2p lies far down, among the s bands, which pull its lower mark down to −11.7 eV, and can pull its centre too, which comes out at −4.60 eV, so neither is given as a value.", "Within 1.5 eV of the Fermi level the density of states, per eV and atom and averaged over about 0.1 eV, is highest (0.41) at −0.60 eV. Within 1.5 eV of the Fermi level it is lowest (0.000) at the upper end of that range."]}, "run_times": {"this_property": ["Our DFT code, r²SCAN single point with density of states (15 atoms, 8×8×8 k-mesh, 15×15×15 k-mesh for the density of states): 9 s on 16 vCPUs (AMD EPYC)."]}}